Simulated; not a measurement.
{"formula": "Y4Co2Zn3", "space_group": "P2/m", "property": "relaxed structure and formation energy", "method": {"name": "r²SCAN", "program": "dft", "known_error": "On magnetic metals in our tests, it missed measured formation enthalpies by 0.08 eV per atom and volumes by 2% on average. Its competing phases and elements may have used any of our builds. Put on one zero, their energies agreed within 0.13 meV per atom in nine of ten, but about one magnetic run in fifty ended in another state."}, "notes": ["A learned potential took the relaxation's first steps, and DFT finished it. No distortion of lower symmetry was looked for, except any that an order of spins or orbitals brings, so the crystal may be unstable against one.", "The hull is built from a list of measured and predicted phases of these elements, in the same method. Most of those were relaxed by a learned potential and then loosely by DFT, which in a few left the potential's cell as it was.", "In our tests the cohesive energies of 22 transition metals missed by 0.4 eV per atom on average, and a compound carries its elements' errors in proportion.", "The states at the Fermi level are averaged over about 0.1 eV.", "A label such as Y1 counts that element's sites, in the structure's order.", "The formation energy is relative to hcp Y (ferromagnetic in r²SCAN, unlike the real metal; the moments lower that metal by about 40 meV per Y atom), ferromagnetic fcc Co (lower in r²SCAN than its usual form) and hcp Zn.", "Our list of phases has no other structure of this formula, so none was compared.", "r²SCAN puts the magnetic metals Cr, Fe and Co too low in energy beside many of their compounds, so one that has been made can seem unstable, most of all where that element is among its competing phases. In our tests, the formation energies of CoSb, Co₂P, Zr₂Co, HfCo₂, FeGe, FeSi and Cr₃Si lay about 0.1 to 0.2 eV per atom above measured ones, but those of Pt's alloys with Cr or Fe (CrPt₃, FePt, FePt₃ and Fe₃Pt) lay about as far below.", "r²SCAN can give a metal moments that are too large, or that the real one lacks, and can choose the wrong order."], "values": {"formation_energy_eV_per_atom": -0.244, "energy_above_hull_meV_per_atom": 59, "cohesive_energy_eV_per_atom": 3.62, "band_gap_eV": 0.0, "states_at_fermi_level_per_eV_per_atom": 0.6, "unenhanced_sommerfeld_coefficient_mJ_per_K2_per_mol_of_atoms": 1.41, "density_g_per_cm3": 5.98, "volume_Å3_per_atom": 20.66, "magnetic_order": "ferromagnetic", "kind_of_order_is_decided_in_this_method": true, "net_moment_μB_per_formula_unit": 1.35, "dimensions_of_bonding": 3, "is_polar": false, "nearest_neighbours_Å": {"Co–Co": 2.28, "Y–Co": 2.69, "Co–Zn": 2.75, "Zn–Zn": 2.84}, "neighbours": {"Y1": "2 Co at 2.69 Å (83° apart), 6 Zn (2 at 2.97, 2 at 3.07 and 2 at 3.36 Å) and 5 Y at 3.23 to 3.64 Å", "Y2": "4 Co (2 at 2.88 and 2 at 2.91 Å), 6 Zn (2 at 3.09, 2 at 3.17 and 2 at 3.30 Å) and 4 Y (1 at 3.51, 2 at 3.56 and 1 at 3.64 Å)", "Co": "1 Co at 2.28 Å, 6 Y (2 at 2.69, 2 at 2.88 and 2 at 2.91 Å) and 2 Zn at 2.75 and 2.86 Å", "Zn1": "2 Co at 2.75 Å and 8 Y (4 at 2.97 and 4 at 3.30 Å)", "Zn2": "1 Zn at 2.84 Å, 1 Co at 2.86 Å and 8 Y at 3.07 to 3.36 Å"}, "lowest_mixture_of_other_formulas": [{"formula": "YZn", "space_group": "Pm-3m", "share_of_atoms": 0.4, "formation_energy_eV_per_atom": -0.385, "structure_is_from": "the Materials Project"}, {"formula": "Y4CoZn3", "space_group": "P4/mmm", "share_of_atoms": 0.356, "formation_energy_eV_per_atom": -0.322, "structure_is_from": "Alexandria"}, {"formula": "Y3Co8", "space_group": "Im-3m", "share_of_atoms": 0.244, "formation_energy_eV_per_atom": -0.14, "structure_is_by_analogy": true}], "energy_above_that_mixture_meV_per_atom": 59}, "structure": {"cell": {"a": 7.076, "b": 3.56, "c": 7.682, "beta": 106.11}, "sites": [["Y", "2m", 0.0797, 0, 0.7188], ["Y", "2m", 0.3895, 0, 0.2098], ["Co", "2n", 0.346, 0.5, 0.9018], ["Zn", "1b", 0, 0.5, 0], ["Zn", "2n", 0.3075, 0.5, 0.5218]], "relaxed_in": "r²SCAN", "before_relaxation": {"source": "a calculated one from the Open Quantum Materials Database", "space_group": "P2/m", "cell": {"a": 7.005, "b": 3.655, "c": 7.563, "beta": 106.83}, "sites": [["Y", "2m", 0.0854, 0, 0.7239], ["Y", "2m", 0.3929, 0, 0.2076], ["Co", "2n", 0.3465, 0.5, 0.8961], ["Zn", "1b", 0, 0.5, 0], ["Zn", "2n", 0.3023, 0.5, 0.5197]]}}, "notes_on_the_results": {"notes": ["The relaxed crystal is itself among the listed phases, one from OQMD."]}, "run_times": {"relaxation_and_ground_state": ["The learned potential PET-OMat, first guess at the structure, which DFT may not use (9 atoms): 13 s on 4 vCPUs (AMD EPYC).", "r²SCAN single point, 2 runs (9 atoms): 14 s (48 k-points, spin-polarised) and 14 s (240 k-points, light settings) on 4 vCPUs (AMD EPYC).", "r²SCAN single point, 24 runs: from 9 s (9 atoms, 240 k-points, spin-polarised, light settings) to 90 s (36 atoms, 132 k-points, spin-polarised) on 16 vCPUs, summing to 9.7 min.", "r²SCAN relaxation, 4 runs: from 9 s (9 atoms, 210 k-points, 6 steps) to 2.5 min (36 atoms, 132 k-points, spin-polarised, 4 steps) on 16 vCPUs, summing to 4.2 min.", "r²SCAN single point, 4 runs (18 atoms, spin-polarised, light settings): from 29 s (135 k-points) to 34 s (120 k-points) on 16 vCPUs (AMD EPYC), summing to 2.1 min.", "r²SCAN relaxation, 2 runs (18 atoms, 120 k-points, spin-polarised): 5.2 min (7 steps) and 5.8 min (9 steps) on 16 vCPUs (AMD EPYC).", "r²SCAN single point with band energies (9 atoms, 528 k-points, bands at 327 k-points, spin-polarised): 32 s on 16 vCPUs (AMD EPYC).", "Together these used 7.4 vCPU-hours."]}}